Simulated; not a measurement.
{"formula": "PdCrO4", "space_group": "C2/c", "property": "electric field gradients and quadrupole couplings", "method": {"name": "r²SCAN", "program": "dft", "known_error": "In our tests on 74 crystals, 83 quadrupole couplings of various elements lay typically 10% from the measured ones, and within 25% four times in five, though small ones can be far off."}, "notes": ["The gradients are for atoms at rest. Vzz is the tensor's principal value of largest size. A coupling is the size of eQVzz/h, for the isotope's tabulated quadrupole moment Q (Stone, IAEA, INDC(NDS)-0833, 2021). A site's number counts its element's sites in the structure's order.", "The remaining notes are on the crystal's structure and ground state.", "In our tests on compounds of Rh, Ir, Pd, Pt or Au with oxygen or a halogen, the gap in r²SCAN was typically 30 to 50% narrower than HSE06's, which may itself be too wide."], "caution": "Some of these results are doubtful; see the notes after them.", "values": {"sites": {"Pd": {"Vzz_1e21_V_per_m2": null}, "Cr": {"Vzz_1e21_V_per_m2": 0.31, "asymmetry": 0.97, "isotope": "53Cr", "quadrupole_coupling_size_MHz": 1.14, "highest_NQR_line_MHz": 0.651}, "O1": {"Vzz_1e21_V_per_m2": 6.27, "asymmetry": 0.15, "Vzz_axis": "at 24° to its shortest bond (to Cr)", "isotope": "17O", "quadrupole_coupling_size_MHz": 3.88, "highest_NQR_line_MHz": 1.16}, "O2": {"Vzz_1e21_V_per_m2": 6.08, "asymmetry": 0.11, "Vzz_axis": "at 26° to its shortest bond (to Cr)", "isotope": "17O", "quadrupole_coupling_size_MHz": 3.76, "highest_NQR_line_MHz": 1.13}}}, "structure": {"cell": {"a": 8.985, "b": 4.344, "c": 9.029, "beta": 89.8}, "sites": [["Pd", "4c", 0.25, 0.25, 0], ["Cr", "4e", 0, -0.0111, 0.25], ["O", "8f", 0.068, 0.2127, 0.1185], ["O", "8f", 0.1316, 0.2349, 0.8182]], "relaxed_in": "r²SCAN", "starting_structure": "a calculated one from the Open Quantum Materials Database"}, "ground_state": {"method": "r²SCAN", "program": "dft", "energy_above_hull_meV_per_atom": 15, "magnetic_order": "none"}, "notes_on_the_results": {"notes": ["In 10²¹ V/m², Vzz comes out as −17.8 (asymmetry 0.03) at Pd. That isn't given as a value, since it's what is left of large parts that cancel, on which our codes have disagreed.", "By Löwdin's projections, O1's p orbital along the axis of Vzz holds 1.48 electrons, and the two across it 1.62 each on average; O2's p orbital along the axis of Vzz holds 1.48 electrons, and the two across it 1.62 each on average. These counts move charge from anions to cations, so they compare only between sites with like neighbours, and to about 0.03 electron. In our tests an imbalance of under 0.2 electron followed the gradient poorly.", "Where the asymmetry is near 1, Vzz's sign and axis say little.", "The remaining notes are on the crystal's structure and ground state.", "The crystal's relaxation moved far from the starting structure."]}, "run_times": {"this_property": ["r²SCAN single point with electric field gradients (12 atoms, 243 k-points): 23 s on 4 vCPUs (Intel Xeon).", "r²SCAN single point (12 atoms, 243 k-points): 31 s on 4 vCPUs (Intel Xeon).", "Together these used 3.6 vCPU-minutes."]}}